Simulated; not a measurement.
{"material": "amorphous Ta₈₀Bi₂₀ oxide", "nominal_atomic_percent": {"Bi": 6.06, "O": 69.7, "Ta": 24.24}, "how_its_cells_were_made": "The learned potential PET-MAD-S 1.6 cooled 6 melts of about 99 atoms (starting temperature 4000 to 4400 K) at 87 to 96 K/ps, with its pressure corrected to DFT's, to 45% of their starting temperature, and then to 300 K in a few ps. VASP, in r²SCAN+rVV10 without spin, then relaxed each glass's atoms and volume at 0 K. Springs kept the hot anions from pairing. So fast a quench leaves more disorder than a real glass has, and the composition may really crystallise or unmix.", "cell": "Number 4 of 6. One cell's values scatter about the glass's.", "atoms_in_the_cell": {"Bi": 6, "O": 69, "Ta": 24}, "structure": {"method": "A learned potential's quench, last relaxed in r²SCAN+rVV10 by our DFT code.", "cubic_cell_side_angstrom": 11.336, "positions_angstrom": {"Bi": [[8.1, 0.3, 9.16], [7.89, 6.16, 2.83], [2.13, 5.09, 7.52], [5.1, 0.92, 2.59], [5.56, 9.98, 7.54], [3.34, 4.59, 2.23]], "O": [[10.52, 3.93, 0.52], [7.69, 4.44, 4.81], [4.84, 9.56, 0.76], [1.77, 8.86, 1.43], [8.01, 6.8, 6.11], [1.15, 9.72, 4.66], [11.05, 6.83, 10.55], [6.92, 5.57, 8.59], [10.11, 8.83, 6.12], [2.87, 10.21, 9.81], [1.68, 6.85, 8.67], [5.58, 2.01, 4.45], [1.46, 3.47, 1.43], [5.42, 6.19, 6.59], [0.27, 4.33, 6.44], [8.37, 2.09, 6.47], [6.01, 3.54, 6.47], [3.3, 0.86, 5.54], [6.9, 8.16, 2.1], [8.44, 8.12, 10.92], [8.86, 4.46, 7.3], [1.29, 6.03, 1.25], [8.71, 8.55, 3.91], [1.47, 4.77, 3.6], [1.05, 1.74, 3.87], [8.36, 3.14, 10.59], [5.83, 7.46, 10.66], [2.24, 9.78, 7.06], [9.5, 7.24, 8.36], [3.26, 9.88, 3.53], [3.76, 2.94, 8.04], [10.57, 9.74, 2.4], [9.89, 1.66, 8.57], [2.72, 7.87, 10.71], [6.46, 10.74, 3.59], [2.74, 6.46, 6.05], [6.74, 10.29, 10.31], [8.5, 1.93, 3.7], [4.16, 8.2, 8.32], [10.49, 1.02, 1.96], [0.51, 1.7, 10.99], [6.49, 2.09, 1.39], [2.26, 4.71, 10.3], [4.52, 9.56, 5.76], [10.61, 9.75, 11.09], [3.19, 7.12, 3.47], [9.02, 9.74, 8.61], [7.28, 9.56, 6.02], [5.7, 7.64, 4.35], [5.43, 0.93, 7.1], [8.02, 10.32, 1.23], [7.34, 4.92, 1.23], [10.83, 2.22, 5.69], [0.26, 7.67, 3.74], [4.6, 4.88, 4.13], [10.64, 3.57, 3.45], [10.93, 3.75, 9.0], [2.58, 0.04, 1.07], [3.55, 2.43, 2.14], [4.29, 5.45, 8.99], [9.33, 0.78, 10.85], [4.87, 4.31, 0.25], [3.23, 2.19, 10.64], [2.75, 3.33, 5.64], [5.89, 2.96, 9.79], [0.39, 9.02, 8.99], [10.17, 11.12, 4.55], [9.9, 6.03, 2.23], [6.8, 8.18, 8.12]], "Ta": [[1.05, 3.39, 4.85], [1.53, 6.36, 10.73], [2.08, 1.86, 0.69], [5.54, 6.93, 8.91], [10.41, 1.46, 3.78], [11.24, 4.75, 2.05], [9.76, 10.79, 1.03], [4.33, 6.46, 5.0], [10.06, 8.33, 9.87], [2.9, 10.42, 5.35], [4.47, 2.3, 6.39], [6.84, 8.92, 0.27], [6.74, 3.48, 0.21], [3.09, 9.7, 0.29], [8.61, 8.34, 7.13], [10.09, 3.09, 7.28], [7.37, 2.61, 5.01], [6.9, 9.09, 4.12], [1.92, 8.45, 3.22], [10.24, 2.66, 10.41], [2.19, 8.79, 8.65], [10.51, 9.2, 4.26], [4.17, 3.7, 9.84], [7.16, 5.22, 6.76]]}}, "density": {"method": "The volume that VASP's r²SCAN+rVV10 gave after the learned potential's quench.", "known_error": "It was 4% from the measured density (root mean square) in 45 oxide glasses and dense films.", "g_per_cm3": 7.64}, "thermal_conductivity": {"method": "Calculated by the harmonic theory of Allen and Feldman, in r²SCAN+rVV10 without spin, by our plane-wave PAW DFT code. That relaxed the cell's atoms again at its volume, to 0.003 eV/Å, and found its force constants by perturbation theory, at 500 eV and Γ. They were interpolated to 4×4×4 wavevectors, with the long-ranged forces of the Born charges. A mode's diffusivity sums its couplings to the others by the heat flux, and we gave that sum's delta function a Gaussian's standard deviation of 1 meV, which is four spacings of the lower half of the modes. The modes have Bose–Einstein statistics, and the structure is frozen at every temperature. Anharmonicity, the long free paths of sound waves, any electrons' heat and a film's interfaces are left out.", "known_error": "It usually reads low, and it failed its check on films. For about 55 bulk oxide glasses at room temperature, it gave a median 0.8 of the measured value, and 0.65 to 1.1 for eight in ten. About a quarter of those were measured as diffusivities, which we multiplied by our own heat capacities. For 19 oxide and nitride films the median was 0.8 too, but that range was 0.5 to 1.6, and it predicted the changes between one laboratory's films no better than assuming none. In–Zn and In–Ga–Zn oxides read 0.45 to 0.75, and no oxide of Hf or Zr could be checked. Other temperatures are nearly unchecked, and the cold values can be much lower still, as Si₃N₄'s was at 100 K.", "cautions": ["Some of these results are doubtful; see the notes after them."], "at_300_k_w_per_m_k": 0.6, "along_x_y_and_z_at_300_k_w_per_m_k": [0.671, 0.54, 0.59], "by_temperature_w_per_m_k": {"100 K": 0.324, "150 K": 0.427, "200 K": 0.502, "250 K": 0.558, "300 K": 0.6, "400 K": 0.656, "500 K": 0.689, "600 K": 0.709}, "notes_on_the_results": {"cautions": ["In this cell, some interpolated modes away from Γ are imaginary, and are left out."]}}, "dielectric_response": {"method": "Perturbation theory in r²SCAN+rVV10 by our DFT code, on a shifted 2×2×2 mesh, with the ions' part from the harmonic modes at Γ. One soft mode can dominate that part in a cell.", "known_error": "These weren't themselves checked against measurements. In 356 oxide cells both constants were a median 2% above those of a method in VASP, whose static constant erred by about 25% against measured oxides. That one was 1.6 to 1.8 times too high for five of nine films with much La or Zr, and only 0.4 to 0.6 of the four highest measured constants, those of Nb₂O₅, SrTa₂O₆, LaLuO₃ and a bismuth borate.", "electronic_dielectric_constant": 4.4, "static_dielectric_constant": 24.7, "mean_born_charges_e": {"Bi": 4.44, "O": -2.53, "Ta": 6.18}}, "run_times": ["r²SCAN+rVV10 relaxation, perturbation theory with a field and Allen–Feldman sums in our DFT code (99 atoms): 630 s on 16 vCPUs (AMD EPYC)."]}